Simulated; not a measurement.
{"formula": "Ca4Pt", "space_group": "I4_1/amd", "property": "electric field gradients and quadrupole couplings", "method": {"name": "r²SCAN", "program": "dft", "known_error": "These runs use's own PAW data, which differ from the ground state's."}, "notes": ["The gradients are for atoms at rest. Vzz is the tensor's principal value of largest size. A coupling is the size of eQVzz/h, for the isotope's tabulated quadrupole moment Q (Stone, IAEA, INDC(NDS)-0833, 2021).", "Spin–orbit coupling is left out, which can move the gradients at and beside Pt. In our tests it moved some heavy elements' by next to nothing, and Bi's in Bi₂Se₃ by over half.", "We haven't compared a gradient at Pt with measurement, so the known error doesn't cover it."], "caution": "Some of these results are doubtful; see the notes after them.", "structure": {"origin_choice": 2, "cell": {"a": 9.166, "c": 8.232}, "sites": [["Ca", "16h", 0, 0.0528, 0.198], ["Pt", "4a", 0, 0.75, 0.125]], "relaxed_in": "r²SCAN", "starting_structure": "a calculated one, made by putting other elements into a structure from the Materials Project or the Crystallography Open Database and relaxing it with the learned potential PET-OMat"}, "values": {"sites": {"Ca": {"Vzz_1e21_V_per_m2": -2.31, "asymmetry": 0.42, "isotope": "43Ca", "quadrupole_coupling_size_MHz": 2.28, "highest_NQR_line_MHz": 0.48}, "Pt": {"Vzz_1e21_V_per_m2": -15.7, "asymmetry": 0.0, "Vzz_axis": "along c"}}}, "ground_state": {"method": "r²SCAN", "program": "dft", "energy_above_hull_meV_per_atom": 11, "magnetic_order": null}, "notes_on_the_results": {"notes": ["By Löwdin's projections in the DFT code, Pt's d orbitals hold 9.21 electrons, and dxy + dx²−y² − (dxz + dyz)/2 − dz² is −0.03, with z along the axis of Vzz. These counts move charge from anions to cations, so they compare only between sites with like neighbours, and to about 0.03 electron. A positive imbalance makes Vzz more positive, but uneven p orbitals, which aren't counted, often outweigh it.", "The gradient at Pt is what is left of large parts that cancel.", "At Ca, a coarser mesh of k-points may change the gradient by up to a quarter, or by 0.04 × 10²¹ V/m² where it is small."]}, "run_times": {"this_property": ["r²SCAN single point with electric field gradients (10 atoms, 1,215 k-points): 75 s on 4 vCPUs (Intel Xeon).", "r²SCAN single point with electric field gradients on a coarser k-mesh as a check (10 atoms, 576 k-points): 43 s on 4 vCPUs (Intel Xeon).", "r²SCAN single point (10 atoms, 256 k-points): 24 s on 4 vCPUs (AMD EPYC).", "Together these used 9.5 vCPU-minutes."]}}